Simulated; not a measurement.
{"formula": "Bi4Ti3O12", "space_group": "Pc", "property": "point defect", "of": {"defect": "Bi vacancy", "site": ["Bi", "2a", 0.4459, 0.2464, 0.7437]}, "method": {"name": "HSE06 supercell at one k-point, with the atoms held where r²SCAN left them after a search in PBEsol, and corrected for its size", "program": "VASP 6.6.1, with our DFT code for the band gap and the permittivities, and pydefect 0.10.1 for the correction", "known_error": "This sort of defect wasn't checked systematically, but donors' levels deeper than 0.1 eV were 0.3 eV from measured ones on average, and anion vacancies' 0.5 eV."}, "notes": ["At a charge of −1 or above, the vacancy's holes can bond the anions around it in many ways. So further starting structures brought those anions together, or moved one towards the empty site. The most promising new structures, if any, were also relaxed in r²SCAN, and count where it finds them clearly lower. A still lower one isn't ruled out.", "Only the nearest neighbours are listed, so longer bonds may be left out.", "In such a compound of Bi and Ti, HSE06's gap may be too wide as well as too narrow, and the levels' depths err with it.", "The remaining notes are on the crystal's structure and ground state.", "With spin–orbit coupling a gap in r²SCAN is usually too narrow, so it needn't be nearer the real one than the gap without."], "caution": "Some of these results are doubtful; see the notes after them.", "structure": {"cell": {"a": 16.789, "b": 5.41, "c": 5.464, "beta": 99.33}, "sites": [["Bi", "2a", 0, 0.227, 0], ["Bi", "2a", 0.154, 0.2712, 0.5815], ["Bi", "2a", 0.4459, 0.2464, 0.7437], ["Bi", "2a", 0.7114, 0.25, 0.8803], ["Ti", "2a", 0.3225, 0.2508, 0.2317], ["Ti", "2a", 0.5814, 0.2524, 0.3573], ["Ti", "2a", 0.8346, 0.252, 0.49], ["O", "2a", 0.0782, 0.4896, 0.8176], ["O", "2a", 0.0784, 0.01, 0.3177], ["O", "2a", 0.2183, 0.3041, 0.1861], ["O", "2a", 0.3347, 0.0352, 0.5378], ["O", "2a", 0.3584, 0.4838, 1.0006], ["O", "2a", 0.4656, 0.1856, 0.348], ["O", "2a", 0.5661, 0.4633, 0.6677], ["O", "2a", 0.6004, 0.0267, 0.1244], ["O", "2a", 0.6983, 0.3229, 0.4671], ["O", "2a", 0.8001, 0.0282, 0.2177], ["O", "2a", 0.8276, 0.4515, 0.8026], ["O", "2a", 0.9397, 0.191, 0.5527]], "relaxed_in": "r²SCAN", "starting_structure": "a calculated one from the Materials Project"}, "values": {"host_band_gap_eV": 3.83, "stable_charges": null, "transition_levels": [{"charges": "+3/0", "above_valence_band_eV": null, "below_conduction_band_eV": null}, {"charges": "0/-3", "above_valence_band_eV": null, "below_conduction_band_eV": null}]}, "ground_state": {"method": "r²SCAN", "program": "our DFT code", "energy_above_hull_meV_per_atom": 0, "magnetic_order": "none"}, "notes_on_the_results": {"notes": ["Charges from +3 to −3 were calculated, in a supercell of 152 atoms whose images lie 10.9 Å apart. There, at one mean-value k-point, away from Γ, VASP relaxed 57 defect structures with PBEsol, and then, with r²SCAN, the best at each charge that the defect held. A relaxation stops, often at its first step in the second functional, once it is predicted to gain under 4 meV more in the first or 8 meV in the second, and that gain is counted. One that runs out of steps may have up to 50 meV left. The size correction (after Kumagai and Oba) uses a static permittivity of 51 to 102 by axis. Of three sites it is on the one that is lowest at a charge of −3, by 0.28 and 1.19 eV in PBEsol. Its other charges were started only there, and on another site its levels may differ. Of the four sites that Bi has, only three were calculated.", "VASP then ran HSE06 on six of the defect's structures and on the perfect cell, with the atoms held. Those are the states that were stable in r²SCAN or might become so, and the hybrid hasn't tested any other charge. The valence-band top is the perfect cell's highest level, moved by r²SCAN's step from its k-point to the true top, and the gap of 3.8 eV is HSE06's by our DFT code. These values leave out spin–orbit coupling, which narrows the ground state's gap by 0.13 eV.", "As the Fermi level rises through the gap, the defect's charge seems to go from +3 to 0, then −3. (+3/0) isn't settled, and came out 0.67 eV above the valence-band top and 3.17 eV below the conduction-band bottom. It takes more than one electron at once (negative U), and there the charge +2 lies 0.75 eV higher and +1 lies 0.49 eV higher. (0/−3) isn't settled: at a charge of −2, the search for a trapped hole found only one that has at most a quarter of its orbital on any one atom, and whose depth this method can't give. Such a carrier can still be a small polaron that one atom shares with its neighbours. By r²SCAN or r²SCAN+rVV10, with the self-interaction taken out, most that we examined had over two thirds of their orbital on seven atoms. Whatever that state's energy, the charges −1 and −3 cross 0.59 eV above the valence-band top and 3.24 eV below the conduction-band bottom. The charge of 0 may not be stable at all, since the state at a charge of −2 may lie lower.", "Counting from the valence-band top, the study from r²SCAN's energies, in the same gap, has (+3/+1) at 0.57 eV; (+1/−3) unsettled at 0.72 eV. Not all of that study's levels are settled.", "At a charge of −3, its 6 nearest O (at first 2.26 to 2.54 Å away) move by 0.1 to 0.3 Å outwards. At a charge of 0, with one unpaired electron and 87% of the atoms' spin on two O, one O atom nearby moves 1.5 Å, and then has 1 O at 1.34 Å. At a charge of +3, one O atom nearby moves 2.0 Å, into the empty site, and then has 2 O at 1.47 Å.", "At a charge of 0, HSE06 leaves a force of 1.3 eV/Å, net of any in the perfect cell, on an atom, so that state might gain up to some tenths of an eV by relaxing.", "These further numbers aren't settled. By HSE06's own states, at +3, +2, +1, 0, −1 and −3, (0/−3) lies 0.73 eV above the valence-band top.", "The remaining notes are on the crystal's structure and ground state.", "The ground state's band edges weren't searched for again with spin–orbit coupling, so its gap with that may be too wide.", "Without spin–orbit coupling, a wide gap in r²SCAN of an oxide of Bi is typically within about 10% of the measured edge of absorption."]}, "run_times": {"this_property": ["Our DFT code, r²SCAN single point (38 atoms, 24 k-points): 41 s on 4 vCPUs (AMD EPYC).", "Our DFT code, HSE06 single point with band energies (38 atoms, 30 k-points, bands at 4 k-points): 5.2 min on 32 vCPUs (AMD EPYC).", "Our DFT code, r²SCAN single point with band energies (38 atoms, 50 k-points, bands at 4 k-points): 23 s on 16 vCPUs (AMD EPYC).", "Our DFT code, r²SCAN DFPT Γ-point phonons, permittivity and Born charges with their ground state (38 atoms, 40 k-points, further k-points of its own for the field's response): 6.8 min on 16 vCPUs (AMD EPYC).", "Our DFT code, r²SCAN DFPT Γ-point phonons with their ground state (38 atoms, 120 k-points): 25 min on 16 vCPUs (AMD EPYC).", "pydefect, finite-size charge corrections, 74 runs: 2 to 29 s each on 4 vCPUs, summing to 4.8 min.", "Its runs, timed or not, include those on the perfect crystal, and the semilocal search for the defect's structures."]}}